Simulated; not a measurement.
{"formula": "Lu2ZnO4", "space_group": "Fd-3m", "property": "electric field gradients and quadrupole couplings", "method": {"name": "r²SCAN", "program": "dft", "known_error": "In our tests on 74 crystals, 83 quadrupole couplings of various elements lay typically 10% from the measured ones, and within 25% four times in five, though small ones can be far off."}, "notes": ["The gradients are for atoms at rest. Vzz is the tensor's principal value of largest size. A coupling is the size of eQVzz/h, for the isotope's tabulated quadrupole moment Q (Stone, IAEA, INDC(NDS)-0833, 2021).", "Spin–orbit coupling is left out, which can move the gradients at and beside Lu. In our tests it moved some heavy elements' by next to nothing, and Bi's in Bi₂Se₃ by over half.", "The remaining notes are on the crystal's structure and ground state.", "The gap in r²SCAN is typically 20 to 30% too narrow, by our tests."], "structure": {"origin_choice": 2, "cell": {"a": 9.089}, "sites": [["Lu", "16c", 0, 0, 0], ["Zn", "8b", 0.375, 0.375, 0.375], ["O", "32e", 0.2439, 0.2439, 0.2439]], "relaxed_in": "r²SCAN", "starting_structure": "a guess, made by putting other elements into a structure that a learned potential had relaxed, and scaling its cell"}, "values": {"sites": {"Lu": {"Vzz_1e21_V_per_m2": 0.8, "asymmetry": 0.0, "isotope": "175Lu", "quadrupole_coupling_size_MHz": 67.2, "highest_NQR_line_MHz": 14.4}, "Zn": {"Vzz_1e21_V_per_m2": 0.0}, "O": {"Vzz_1e21_V_per_m2": 5.2, "asymmetry": 0.0, "Vzz_axis": "along ⟨111⟩ (towards a neighbouring Zn)", "isotope": "17O", "quadrupole_coupling_size_MHz": 3.22, "highest_NQR_line_MHz": 0.966}}}, "ground_state": {"method": "r²SCAN", "program": "dft", "energy_above_hull_meV_per_atom": 140, "magnetic_order": "none"}, "notes_on_the_results": {"notes": ["Among the atoms of O, Vzz lies along 4 different directions.", "By Löwdin's projections, O's p orbital along the axis of Vzz holds 1.65 electrons, and the two across it 1.72 each on average. These counts move charge from anions to cations, so they compare only between sites with like neighbours, and to about 0.03 electron. In our tests an imbalance of under 0.2 electron followed the gradient poorly."]}, "run_times": {"this_property": ["r²SCAN single point with electric field gradients (14 atoms, 6×6×6 k-mesh): 10 s on 4 vCPUs (AMD EPYC).", "r²SCAN single point (14 atoms, 6×6×6 k-mesh): 11 s on 4 vCPUs (AMD EPYC).", "Together these used 84 vCPU-seconds."]}}